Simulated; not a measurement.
{"formula": "Nd6N3S4Cl", "space_group": "Pnma", "property": "band gap", "method": {"name": "HSE06, without phonons or spin–orbit coupling", "program": "our DFT code", "known_error": "In our tests on six semiconductors with 4f electrons in the core, HSE06's gap was narrower than the measured one, mostly an edge of absorption, by 0.35 eV on average and by up to 0.6."}, "notes": ["Real 4f levels can lie within the gap, and absorb light below it.", "Coordinates of k are in the reciprocal axes of the conventional cell.", "The remaining notes are on the crystal's structure and ground state.", "Nd is calculated as trivalent, with its 4f electrons held in the core, so their moment and levels are left out. Its PAW file is pslibrary's, regenerated with an added f projector that was set by agreement with VASP."], "values": {"band_gap_eV": 1.97, "gap_type": "direct", "valence_top_at": "Γ", "conduction_bottom_at": "Γ", "least_direct_gap_eV": 1.97}, "structure": {"cell": {"a": 11.751, "b": 4.02, "c": 26.696}, "sites": [["Nd", "4c", 0.0548, 0.25, 0.1912], ["Nd", "4c", 0.0567, 0.25, 0.9259], ["Nd", "4c", 0.0885, 0.25, 0.4597], ["Nd", "4c", 0.1166, 0.25, 0.7054], ["Nd", "4c", 0.2658, 0.25, 0.0655], ["Nd", "4c", 0.2653, 0.25, 0.3311], ["N", "4c", 0.3876, 0.25, 0.2602], ["N", "4c", 0.402, 0.25, 0.0097], ["N", "4c", 0.4395, 0.25, 0.3759], ["S", "4c", 0.2851, 0.25, 0.8968], ["S", "4c", 0.3175, 0.25, 0.6413], ["S", "4c", 0.3545, 0.25, 0.5071], ["S", "4c", 0.4565, 0.25, 0.1348], ["Cl", "4c", 0.368, 0.25, 0.7678]], "relaxed_in": "r²SCAN", "starting_structure": "a calculated one from the Materials Project"}, "ground_state": {"method": "r²SCAN", "program": "our DFT code", "energy_above_hull_meV_per_atom": 59, "band_gap_eV": 1.42, "magnetic_order_without_4f_moments": "none"}, "notes_on_the_results": {"notes": ["The valence bands are as high at the zone-boundary point k = (0, 0.5, 0), to within 0.01 eV."]}, "run_times": {"this_property": ["Our DFT code, HSE06 single point with band energies (56 atoms, 6 k-points, bands at 6 k-points): 12 min on 32 vCPUs (Intel Xeon)."]}}